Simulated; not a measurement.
{"series": "Capture at the levels of N_O in orthorhombic Si₂N₂O", "what_changes": "the charge", "about": "These values are gathered from the members' own records, and the series may have further members that aren't given here. A pair of members is compared in the methods that have both. The methods disagree on it if two put it in opposite orders, each by more than any stated margin, and it's otherwise too close to tell if one is within that margin. Signs are counted likewise. A percentage is null where the mean size is within the margin. Agreement between methods doesn't show that they're right.", "quantities": [{"quantity": "the level above the valence band, in eV", "methods_and_checks": ["DFT, in supercells of 120 to 224 sites, with the screened hybrid HSE06, r²SCAN with 1/ε∞ of exact exchange (DD-r²SCAN), the middle-range hybrid HISS and plain r²SCAN. Each has its own band edges and its own curves, along the line between the two charges' minima. A small v is a vacancy. HSE06's levels passed their lab check, missing 55 measured ones, mostly in Si, Ge and GaN, by 0.13 eV on average (10% of the gap), while HISS's and r²SCAN's failed it. HSE06's differences within a host missed by 0.14 eV, nearly their own mean size, its only three in oxides were about 0.4 eV too shallow, and no gate oxide or silicon nitride was checked."], "members": [{"member": "(+1/0)", "note": "Its own record has further notes. It's outside the gap in r²SCAN.", "HSE06": 0.33, "DD-r²SCAN": 1.14, "HISS": 0.72, "r²SCAN": -0.11}, {"member": "(0/-1)", "HSE06": 2.1, "DD-r²SCAN": 3.07, "HISS": 2.67, "r²SCAN": 1.49}], "agreement": {"margin": 0.03, "all methods": {"on_each_pair's_order": {"disagree": 0}}, "DD-r²SCAN against HSE06": {"on_each_member's_sign": {"agree": 2, "disagree": 0}, "on_each_pair's_order": {"disagree": 0}, "mean_difference": 0.89, "mean_absolute_difference_as_percent_of_the_mean_size": 73.3, "mean_absolute_difference_in_changes_between_members_as_percent_of_their_mean_size": 9.0}, "HISS against HSE06": {"on_each_member's_sign": {"agree": 2, "disagree": 0}, "on_each_pair's_order": {"disagree": 0}, "mean_difference": 0.48, "mean_absolute_difference_as_percent_of_the_mean_size": 39.5, "mean_absolute_difference_in_changes_between_members_as_percent_of_their_mean_size": 10.2}, "r²SCAN against HSE06": {"on_each_pair's_order": {"disagree": 0}, "mean_difference": -0.525, "mean_absolute_difference_as_percent_of_the_mean_size": 43.2, "mean_absolute_difference_in_changes_between_members_as_percent_of_their_mean_size": 9.6}}}, {"quantity": "the mean of the two charges' relaxation energies, in eV", "methods_and_checks": ["DFT, in supercells of 120 to 224 sites, with the screened hybrid HSE06, r²SCAN with 1/ε∞ of exact exchange (DD-r²SCAN), the middle-range hybrid HISS and plain r²SCAN. Each has its own band edges and its own curves, along the line between the two charges' minima. A small v is a vacancy. These missed their lab check: 20 in HSE06, mostly in GaN, were too large by 0.17 eV on average (53% of their mean), as an offset and not a factor, though changes within a host were good to 28%."], "members": [{"member": "(+1/0)", "note": "Its own record has further notes. HSE06's rests on an extended curve.", "HSE06": 0.92, "DD-r²SCAN": 1.12, "HISS": 1.16}, {"member": "(0/-1)", "HSE06": 1.08, "DD-r²SCAN": 1.15, "HISS": 1.16, "r²SCAN": 0.98}], "agreement": {"margin": 0.03, "all methods": {"on_each_member's_sign": {"agree": 2, "disagree": 0}, "on_each_pair's_order": {"agree": 0, "disagree": 0}}, "DD-r²SCAN against HSE06": {"on_each_member's_sign": {"agree": 2, "disagree": 0}, "on_each_pair's_order": {"agree": 0, "disagree": 0}, "mean_difference": 0.135, "mean_absolute_difference_as_percent_of_the_mean_size": 13.5, "mean_absolute_difference_in_changes_between_members_as_percent_of_their_mean_size": 81.3}, "HISS against HSE06": {"on_each_member's_sign": {"agree": 2, "disagree": 0}, "on_each_pair's_order": {"agree": 0, "disagree": 0}, "mean_difference": 0.16, "mean_absolute_difference_as_percent_of_the_mean_size": 16.0, "mean_absolute_difference_in_changes_between_members_as_percent_of_their_mean_size": 100.0}}}, {"quantity": "the classical barrier to capturing a hole, in eV, where the level is in the gap and the curves give one under 2.5", "methods_and_checks": ["DFT, in supercells of 120 to 224 sites, with the screened hybrid HSE06, r²SCAN with 1/ε∞ of exact exchange (DD-r²SCAN), the middle-range hybrid HISS and plain r²SCAN. Each has its own band edges and its own curves, along the line between the two charges' minima. A small v is a vacancy. These missed their lab check: half of 16 in HSE06 were 0.12 to 2.3 eV where the measured activation energy is under 0.09, so a high one doesn't show that the real capture is slow."], "members": [{"member": "(+1/0)", "note": "Its own record has further notes. DD-r²SCAN's rests on an extended curve.", "HSE06": 0.09, "DD-r²SCAN": 0.0, "HISS": 0.04}, {"member": "(0/-1)", "note": "HSE06's, DD-r²SCAN's, HISS's and r²SCAN's rest on an extended curve."}]}]}